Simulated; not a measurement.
{"material": "amorphous SiO₂/largely crystalline HfO₂ with an oxide layer of 75% Y and 25% Eu", "family": "dipole layers between amorphous silica and largely crystalline hafnia", "design": {"dopant": "Y", "codopant": "Eu", "share": 25}, "added_cations_1e14_per_cm2": {"Eu": 1.81, "Y": 5.44}, "method": "Learned potentials made this structure. NEP89 quenched the two films, and PET-MAD relaxed them, and then, with every mass set to 25 u, melted the middle of the stack at 5000 K, held it at 3200 K for 4.5 ps, cooled it to 1400 K in 9 ps and then to 100 K, and relaxed it. r²SCAN in VASP at 420 eV (PAW, Γ point, dipole correction) then relaxed it for up to 12 steps, towards 0.12 eV/Å. Atoms tagged 0 stayed where the potentials put them, and those tagged 2 moved as one body. A threshold shift is the vacuum step of a blank, which is the same stack with a layer of HfO₂, less this stack's. The learned potential is poor for open 4f shells, so it melted Y in place of Eu, and only the DFT relaxation tells the two apart. There Eu is trivalent, with its 4f electrons held in the core, so their levels are left out of the gap. Our DFT code has no PAW file of Eu, Gd or Yb with 4f in the core, so VASP calculated these cells. The undoped ones are our DFT code's.", "check_against_measurements": "This method missed its check: for six elements, differences between mean shifts were 0.32 V off, where 0.25 was allowed and predicting no change gives 0.44. That supports a large change's direction, and not its size. The other quantities are unchecked. No measured shift was compared for Eu. Measured with Y alone, in other stacks: −0.14 V for 0.1 nm of its oxide, and −0.22 V for 0.7 nm (Zheng et al., IEEE Transactions on Electron Devices, 2022).", "limits": "There is no silicon channel, gate metal or fixed charge, and the layer was put at the interface by hand. The potentials have no explicit long-range electrostatics. PET-MAD's energies favour large dipoles more than r²SCAN's do, so it probably exaggerates differences between layers. The slab's free faces can set its gap. The melt's height is fixed by an assumed volume for each oxide, which the added thickness mostly repeats.", "note": "This is one small glass. Its step scatters from glass to glass by 0.6 to 1.2 V, depending on the layer, so only the mean of many is a prediction. A state's shares are of its weight inside VASP's PAW spheres, and another division would give other shares.", "zero_of_the_shifts": "The blank only adds HfO₂ to HfO₂, which should shift nothing, yet its vacuum step lies 0.26 ± 0.05 V from that of the stack with no layer, for an unknown cause. So the zero of these shifts is unsure by about that much, and those from the blank were mostly more negative than the measured ones.", "threshold_shift_of_all_cells_V": {"mean": -0.601, "standard_error": 0.073, "cells": 128, "mean_from_the_stack_with_no_layer": -0.336}, "r2SCAN": {"vacuum_step_hafnia_less_silica_eV": -0.232, "slab_gap_eV": 3.837, "highest_filled_state_shares": {"O": 0.94, "Si": 0.0, "Hf": 0.06, "Y": 0.0, "Eu": 0.0}, "lowest_empty_state_shares": {"O": 0.24, "Si": 0.04, "Hf": 0.51, "Y": 0.19, "Eu": 0.02}, "threshold_shift_V": -1.59, "largest_force_left_eV_per_angstrom": 0.354, "dopants": {"Eu": {"effective_coordination_number": 5.9, "oxygen_bond_angstrom": 2.322, "share_of_its_oxygens_on_Si": 0.23, "share_of_its_oxygens_on_Hf": 0.85}, "Y": {"effective_coordination_number": 5.03, "oxygen_bond_angstrom": 2.259, "share_of_its_oxygens_on_Si": 0.7, "share_of_its_oxygens_on_Hf": 0.48}}, "Si_O_Si_bridges": 39, "oxygens_on_one_Si": 18, "O_O_bonds": 0}, "structure_from_the_learned_potentials": {"cell_angstrom": [10.5, 10.5, 29.0], "elements": "O O Si O O O O O O Si Si Si Si O O Si O Si O O O Si Si O O Si O O Si O O O O Si O Si Si O O Si O O O O O O O O Si O O O Si O O O O Si Si Si Si O Si Si O O O O O Si O O Hf O O Hf O Hf Hf O O O Hf Hf O O Hf O Hf O Hf O O O Hf O Hf O O O O O Hf O O O O O O O O O O O O O O O O Hf O O Hf Hf O O O Hf O O Hf Hf O O O Hf O O Hf Hf O Hf Hf Hf O O Y O Eu O O Y Y O O O O O Y Y O Y Eu O", "tags": "11001001010010001110111011101010100111100110100101100101011000010011101021212121212121112222221211111221222211121111211111121122221122221221212211111111111111111111", "positions_angstrom": [[10.447, 6.933, 14.426], [4.327, 8.611, 9.837], [0.344, 5.976, 6.1], [9.718, 9.804, 5.288], [3.063, 2.074, 8.552], [4.152, 6.838, 7.786], [7.251, 0.693, 5.172], [6.938, 5.765, 11.601], [0.529, 8.757, 7.407], [6.226, 0.704, 10.824], [0.458, 9.596, 8.779], [3.5, 6.407, 6.36], [6.492, 4.918, 13.04], [6.832, 5.11, 6.65], [0.654, 3.058, 7.831], [5.507, 4.121, 6.518], [9.587, 5.54, 11.285], [9.456, 9.057, 11.245], [7.914, 5.667, 9.053], [6.113, 8.684, 7.792], [1.945, 1.248, 13.865], [4.373, 2.818, 9.225], [8.203, 5.211, 10.581], [4.323, 5.068, 5.903], [10.36, 8.021, 12.146], [2.898, 8.918, 10.649], [4.879, 4.71, 12.832], [5.189, 3.599, 8.026], [1.425, 2.039, 8.776], [5.562, 2.706, 5.646], [3.969, 3.77, 10.502], [8.28, 10.356, 7.376], [5.558, 10.281, 11.997], [6.818, 10.139, 8.059], [4.544, 0.043, 5.256], [0.136, 8.399, 13.736], [6.966, 8.841, 15.644], [7.934, 8.835, 11.69], [9.691, 9.094, 9.658], [5.759, 1.071, 5.809], [3.595, 9.379, 7.407], [2.514, 6.327, 13.862], [6.919, 10.312, 9.659], [9.48, 6.137, 7.029], [4.246, 8.501, 13.431], [8.721, 3.647, 7.38], [3.735, 7.748, 5.398], [1.734, 9.043, 9.592], [0.486, 8.895, 5.773], [1.174, 2.473, 10.266], [8.062, 3.577, 10.575], [1.92, 6.02, 6.577], [4.563, 8.34, 8.211], [7.474, 1.359, 11.713], [1.916, 9.595, 5.328], [5.316, 1.727, 9.998], [0.292, 7.362, 5.203], [2.844, 7.762, 13.221], [3.835, 3.594, 12.149], [8.717, 0.44, 5.904], [3.476, 9.358, 5.778], [0.119, 4.393, 5.621], [10.071, 3.192, 6.615], [8.234, 2.797, 11.972], [9.642, 1.796, 5.903], [0.574, 0.648, 8.403], [2.724, 7.567, 11.579], [2.785, 10.255, 11.563], [7.274, 3.502, 13.077], [8.234, 5.179, 7.517], [3.476, 8.986, 18.756], [5.866, 0.78, 7.406], [6.631, 5.989, 22.301], [4.592, 3.271, 18.718], [4.882, 7.102, 22.01], [4.916, 10.18, 19.667], [6.63, 4.616, 23.773], [4.799, 4.933, 19.714], [1.384, 3.325, 23.401], [0.156, 2.088, 16.479], [3.133, 4.616, 23.772], [6.659, 0.728, 20.109], [8.382, 8.576, 23.397], [1.684, 6.232, 15.861], [1.385, 9.831, 21.814], [1.711, 8.834, 13.706], [8.718, 4.481, 19.498], [10.15, 0.446, 20.157], [3.131, 5.989, 22.298], [3.132, 9.866, 23.773], [10.132, 0.742, 22.297], [10.132, 4.619, 23.774], [3.132, 2.175, 23.828], [6.632, 7.425, 23.826], [3.906, 9.306, 16.755], [1.384, 4.58, 21.817], [1.396, 2.723, 15.138], [10.04, 5.874, 20.181], [6.706, 5.61, 20.093], [1.079, 7.862, 19.059], [7.254, 10.454, 15.659], [8.38, 4.58, 21.818], [8.382, 3.325, 23.4], [0.093, 6.458, 17.054], [10.132, 2.177, 23.825], [3.131, 7.425, 23.823], [4.882, 1.854, 22.01], [10.132, 7.428, 23.825], [8.839, 8.201, 18.89], [5.045, 0.319, 17.775], [0.465, 4.514, 14.812], [8.38, 9.83, 21.813], [4.008, 0.065, 15.247], [8.113, 7.84, 16.291], [8.205, 5.334, 17.771], [3.03, 5.798, 20.097], [8.382, 7.105, 22.009], [2.387, 8.044, 16.237], [5.654, 8.346, 16.487], [8.224, 9.848, 19.732], [6.381, 8.761, 19.546], [6.152, 3.172, 16.296], [1.678, 9.678, 19.654], [6.632, 0.74, 22.3], [8.726, 0.22, 17.937], [3.124, 0.536, 20.235], [10.131, 9.868, 23.766], [1.383, 8.576, 23.397], [4.882, 9.827, 21.816], [1.384, 1.857, 22.01], [1.216, 5.827, 19.036], [10.175, 1.753, 18.39], [4.883, 4.578, 21.815], [6.633, 2.175, 23.826], [6.633, 9.866, 23.772], [4.882, 8.573, 23.399], [5.136, 5.733, 17.868], [8.382, 1.856, 22.009], [3.132, 0.74, 22.301], [3.775, 0.335, 13.344], [1.382, 7.105, 22.008], [4.548, 4.02, 16.894], [10.131, 5.991, 22.301], [4.883, 3.324, 23.399], [9.788, 9.492, 14.53], [0.983, 10.481, 18.002], [0.928, 1.401, 11.975], [9.831, 10.482, 11.903], [6.905, 7.103, 18.264], [2.436, 5.265, 17.387], [3.109, 3.272, 15.746], [8.108, 10.435, 13.513], [8.827, 5.732, 15.728], [6.991, 5.79, 14.273], [2.269, 3.79, 12.573], [6.936, 8.62, 14.041], [9.676, 2.62, 12.652], [8.328, 2.638, 18.746], [0.688, 5.299, 12.708], [10.162, 8.731, 17.282], [4.315, 2.131, 12.671], [6.057, 7.992, 12.213], [6.848, 1.487, 17.407], [0.133, 3.748, 18.933]]}, "structure_after_r2SCAN": {"cell_angstrom": [10.5, 10.5, 29.0], "elements": "O O Si O O O O O O Si Si Si Si O O Si O Si O O O Si Si O O Si O O Si O O O O Si O Si Si O O Si O O O O O O O O Si O O O Si O O O O Si Si Si Si O Si Si O O O O O Si O O Hf O O Hf O Hf Hf O O O Hf Hf O O Hf O Hf O Hf O O O Hf O Hf O O O O O Hf O O O O O O O O O O O O O O O O Hf O O Hf Hf O O O Hf O O Hf Hf O O O Hf O O Hf Hf O Hf Hf Hf O O Y O Eu O O Y Y O O O O O Y Y O Y Eu O", "tags": "11001001010010001110111011101010100111100110100101100101011000010011101021212121212121112222221211111221222211121111211111121122221122221221212211111111111111111111", "positions_angstrom": [[10.584, 7.158, 14.487], [4.303, 8.648, 9.808], [0.344, 5.976, 6.1], [9.718, 9.804, 5.288], [3.041, 2.085, 8.538], [4.152, 6.838, 7.786], [7.251, 0.693, 5.172], [6.918, 5.734, 11.472], [0.529, 8.757, 7.407], [6.18, 0.708, 10.816], [0.458, 9.596, 8.779], [3.5, 6.407, 6.36], [6.435, 5.007, 12.932], [6.832, 5.11, 6.65], [0.654, 3.058, 7.831], [5.507, 4.121, 6.518], [9.599, 5.663, 11.313], [9.473, 9.041, 11.226], [7.965, 5.642, 9.048], [6.113, 8.684, 7.792], [2.02, 1.398, 13.85], [4.348, 2.828, 9.215], [8.251, 5.229, 10.584], [4.323, 5.068, 5.903], [10.471, 8.104, 12.173], [2.915, 8.971, 10.651], [4.838, 4.785, 12.734], [5.189, 3.599, 8.026], [1.412, 2.041, 8.789], [5.562, 2.706, 5.646], [3.907, 3.805, 10.456], [8.28, 10.356, 7.376], [5.508, 10.31, 11.984], [6.818, 10.139, 8.059], [4.544, 0.043, 5.256], [0.271, 8.586, 13.744], [7.126, 9.098, 15.698], [7.977, 8.784, 11.677], [9.701, 9.035, 9.633], [5.759, 1.071, 5.809], [3.595, 9.379, 7.407], [2.604, 6.444, 13.906], [6.925, 10.35, 9.653], [9.48, 6.137, 7.029], [4.359, 8.571, 13.471], [8.721, 3.647, 7.38], [3.735, 7.748, 5.398], [1.728, 9.052, 9.606], [0.486, 8.895, 5.773], [1.146, 2.449, 10.284], [8.235, 3.589, 10.642], [1.92, 6.02, 6.577], [4.563, 8.34, 8.211], [7.369, 1.432, 11.726], [1.916, 9.595, 5.328], [5.282, 1.739, 9.977], [0.292, 7.362, 5.203], [2.96, 7.864, 13.256], [3.775, 3.671, 12.103], [8.717, 0.44, 5.904], [3.476, 9.358, 5.778], [0.119, 4.393, 5.621], [10.071, 3.192, 6.615], [8.192, 2.809, 12.042], [9.642, 1.796, 5.903], [0.574, 0.648, 8.403], [2.75, 7.64, 11.624], [2.789, 10.322, 11.55], [7.288, 3.649, 13.103], [8.234, 5.179, 7.517], [3.635, 9.134, 18.759], [5.866, 0.78, 7.406], [6.771, 6.155, 22.243], [4.733, 3.408, 18.587], [5.022, 7.268, 21.952], [5.054, 10.371, 19.631], [6.77, 4.782, 23.715], [4.941, 5.022, 19.671], [1.524, 3.491, 23.343], [0.405, 2.348, 16.473], [3.273, 4.782, 23.714], [6.786, 0.95, 20.037], [8.523, 8.741, 23.338], [1.837, 6.322, 15.891], [1.525, 9.996, 21.756], [1.853, 8.991, 13.702], [8.876, 4.653, 19.482], [10.304, 0.634, 20.11], [3.271, 6.155, 22.24], [3.272, 10.032, 23.715], [10.272, 0.908, 22.239], [10.272, 4.784, 23.715], [3.272, 2.341, 23.769], [6.772, 7.591, 23.768], [4.018, 9.472, 16.763], [1.524, 4.746, 21.759], [1.467, 2.972, 14.993], [10.16, 6.067, 20.142], [6.827, 5.735, 20.047], [1.252, 8.009, 19.033], [7.402, 10.705, 15.708], [8.52, 4.746, 21.76], [8.523, 3.491, 23.342], [0.224, 6.578, 17.027], [10.272, 2.343, 23.767], [3.271, 7.591, 23.765], [5.022, 2.02, 21.952], [10.272, 7.594, 23.766], [9.01, 8.427, 18.882], [5.132, 0.487, 17.732], [0.41, 4.703, 14.702], [8.521, 9.996, 21.755], [4.062, 0.164, 15.201], [8.266, 8.046, 16.285], [8.358, 5.486, 17.733], [3.208, 5.927, 20.081], [8.522, 7.271, 21.951], [2.545, 8.128, 16.23], [5.797, 8.567, 16.497], [8.38, 10.081, 19.68], [6.548, 8.99, 19.543], [6.169, 3.43, 16.164], [1.834, 9.829, 19.627], [6.772, 0.905, 22.242], [8.913, 0.44, 17.903], [3.26, 0.708, 20.188], [10.272, 10.034, 23.708], [1.523, 8.741, 23.339], [5.022, 9.993, 21.758], [1.524, 2.023, 21.952], [1.383, 5.965, 19.081], [10.352, 1.93, 18.349], [5.023, 4.744, 21.757], [6.773, 2.341, 23.768], [6.773, 10.032, 23.714], [5.023, 8.739, 23.341], [5.221, 5.892, 17.856], [8.522, 2.022, 21.951], [3.272, 0.906, 22.243], [3.823, 0.415, 13.303], [1.522, 7.271, 21.95], [4.589, 4.27, 16.813], [10.271, 6.156, 22.243], [5.023, 3.49, 23.341], [9.949, 9.72, 14.489], [1.16, 10.633, 17.97], [0.904, 1.411, 12.017], [9.84, 10.5, 11.79], [7.032, 7.294, 18.256], [2.57, 5.431, 17.471], [3.093, 3.814, 15.54], [8.268, 10.681, 13.527], [9.003, 5.911, 15.738], [6.832, 6.134, 14.002], [2.221, 3.937, 12.556], [7.094, 8.904, 14.104], [9.493, 2.342, 12.869], [8.516, 2.838, 18.716], [0.779, 5.619, 12.66], [10.34, 8.874, 17.28], [4.286, 2.225, 12.623], [6.242, 7.914, 12.484], [6.933, 1.768, 17.404], [0.294, 3.925, 18.94]]}, "run_times": ["melt and quench of 2 cells with the learned potential PET-MAD, 64 runs (164 atoms): 2,312 to 5,777 s each on 4 vCPUs (AMD EPYC, Intel Xeon).", "r²SCAN relaxation in VASP, 128 runs (164 atoms): 1,114 to 4,416 s each on 16 vCPUs (AMD EPYC, Intel Xeon).", "HSE06 single point in VASP, 4 runs (164 atoms): 1,417 to 2,151 s each on 16 vCPUs (AMD EPYC)."]}